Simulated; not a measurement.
{"material": "GaN with Li on 4.17% of the cation sites and Si on 8.33% of the cation sites, stress-free", "series": ["GaN with 2 Li on cation sites and 4 X on cation sites, in a cell of 48 formula units, stress-free: the element X changes", "GaN with n Li on cation sites and 2n Si on cation sites, in a cell of 48 formula units, stress-free: the number n changes"], "method": "Plane-wave PAW DFT in our DFT code, with static nuclei, in a neutral periodic cell of 48 formula units, Ga42Si4Li2N48. Structures were searched with the learned potential PET-MAD, which also proposed the steps, and relaxed on r²SCAN+rVV10's forces at the k-point (¼, ¼, ¼). Values in r²SCAN, PBEsol and LDA are each relaxed again in that functional, on its own lattice, and HSE06's are single points on the r²SCAN+rVV10 structures. Energies, gaps and charges are taken on four k-points that include Γ, after a search for lower electronic states, which also tries spin in the main method, and in the others if the gap is narrow. A gap is between the last filled and the first empty level there, a defect's included. The smooth cutoff is centred at 570 eV, or 510 eV in HSE06. The cell's size and c/a are free, and it keeps its hexagonal or cubic shape. The cations are in one fixed quasi-random arrangement. Coordinations are Hoppe's effective ones, with their weighted bond lengths. The layered structure is the wurtzite's own cell, relaxed with each column's mean buckling held at zero, so it needn't be a minimum. Rock salt and zinc blende have a quasi-random arrangement of their own. Two cells' levels are lined up by the mean electrostatic potential at their N atoms. There is no vibrational, surface or interface energy.", "known_errors": ["The checks against measurements give mean differences, for r²SCAN+rVV10 unless another method is named. Our marks were set beforehand. A value's is in brackets, and changes between compositions or stresses have to be within 50% of their size, with 80% going the right way.", "The lattice constant a, against AlScN and GaScN films: 0.8% off on 13 values (mark 1%); the changes are 31% off; 9 of 9 go the right way. This met our marks.", "The ratio c/a, against AlScN, AlBN, GaScN and ZnMgO films: 0.9% off on 20 values (mark 1.5%); the changes are 33% off; 12 of 12 go the right way. This met our marks.", "The HSE06 gap, against AlScN, AlBN, AlYN and ZnMgO films: 12% off on 13 values (mark 10%); the changes are 39% off; 7 of 8 go the right way. This missed our marks.", "The dopant's share past which rock salt is lower than wurtzite, against where it first appears in films: 33% off on 4 values (mark 25%). This missed our marks. It's 49% against 35 to 40% in AlScN, 37% against 58% in ZnMgO, and 19% against 30% in AlCrN.", "Other dopants weren't checked, nor the effects of vacancies or strain.", "VASP's r²SCAN+rVV10 differs by 1% on 7 energies (of 339 meV per formula unit on average).", "In undoped crystals, on 33 energies (of 350 meV per formula unit on average), the differences from the RPA are 3% for r²SCAN+rVV10, 5% for r²SCAN, 9% for PBEsol, 6% for LDA and 4% for HSE06.", "A doped cell's stress-free phases are searched twice, the second time harder. So a lower form may remain.", "Another quasi-random arrangement of the dopants changed 36 energies between phases by 5% on average, and 27 meV per formula unit at most."], "energy_over_the_wurtzite_phase_meV_per_formula_unit": {"layered hexagonal (held flat)": {"r²SCAN+rVV10": 468.3, "r²SCAN": 474.3, "PBEsol": 440.1, "LDA": 456.1, "HSE06": 468.6, "methods_agree_on_the_sign": "yes"}, "rock salt": {"r²SCAN+rVV10": 824.9, "r²SCAN": 876.3, "PBEsol": 776.1, "LDA": 792.4, "HSE06": 877.2, "methods_agree_on_the_sign": "yes"}, "zinc blende": {"r²SCAN+rVV10": 41.5, "r²SCAN": 41.6, "PBEsol": 38.1, "LDA": 38.6, "HSE06": 47.1, "methods_agree_on_the_sign": "yes"}}, "lowest_of_these": {"r²SCAN+rVV10": "wurtzite", "r²SCAN": "wurtzite", "PBEsol": "wurtzite", "LDA": "wurtzite", "HSE06": "wurtzite"}, "changes": {"from": "GaN, stress-free", "the layered hexagonal (held flat) phase's energy over the wurtzite phase's, in meV per formula unit": {"r²SCAN+rVV10": -21.9, "r²SCAN": -21.1, "PBEsol": -28.0, "LDA": -30.9, "HSE06": -21.1, "methods_agree_on_the_sign": "yes"}, "the rock salt phase's energy over the wurtzite phase's, in meV per formula unit": {"r²SCAN+rVV10": -66.4, "r²SCAN": -70.8, "PBEsol": -84.4, "LDA": -88.2, "HSE06": -77.9, "methods_agree_on_the_sign": "yes"}, "the zinc blende phase's energy over the wurtzite phase's, in meV per formula unit": {"r²SCAN+rVV10": 27.8, "r²SCAN": 27.6, "PBEsol": 26.5, "LDA": 27.8, "HSE06": 28.2, "methods_agree_on_the_sign": "yes"}, "the wurtzite phase's gap, in eV": {"r²SCAN+rVV10": -0.41, "r²SCAN": -0.41, "PBEsol": -0.41, "LDA": -0.42, "HSE06": -0.39, "methods_agree_on_the_sign": "yes"}, "the wurtzite phase's last filled and first empty levels, in eV": {"HSE06": [0.52, 0.13]}}, "phases": {"wurtzite": {"search": "PET-MAD relaxed 51 starts, of which 51 kept this phase, and r²SCAN+rVV10 refined 2.", "r²SCAN+rVV10": {"a_A": 3.158, "c_A": 5.135, "c_over_a": 1.626, "mean_u": 0.3768, "least_and_most_buckling_of_a_column_A": [0.58, 0.72], "volume_per_cation_site_A3": 22.17, "by_element": {"Ga": {"coordination": 3.9, "bond_A": 1.939, "bader_charge_e": 1.67}, "Si": {"coordination": 4.0, "bond_A": 1.773, "bader_charge_e": 3.15}, "Li": {"coordination": 3.8, "bond_A": 1.996, "bader_charge_e": 0.87}, "N": {"coordination": 3.9, "bond_A": 1.919, "bader_charge_e": -1.76}}}, "r²SCAN": {"a_A": 3.165, "c_A": 5.145}, "PBEsol": {"a_A": 3.164, "c_A": 5.147}, "LDA": {"a_A": 3.135, "c_A": 5.102}, "gap_eV": {"r²SCAN+rVV10": 1.96, "r²SCAN": 1.95, "PBEsol": 1.48, "LDA": 1.71, "HSE06": 2.87}}, "layered hexagonal (held flat)": {"r²SCAN+rVV10": {"a_A": 3.286, "c_A": 4.64, "c_over_a": 1.412, "mean_u": 0.5, "least_and_most_buckling_of_a_column_A": [0.0, 0.0], "volume_per_cation_site_A3": 21.7, "by_element": {"Ga": {"coordination": 3.6, "bond_A": 1.941, "bader_charge_e": 1.71}, "Si": {"coordination": 3.9, "bond_A": 1.805, "bader_charge_e": 3.13}, "Li": {"coordination": 3.4, "bond_A": 2.001, "bader_charge_e": 0.88}, "N": {"coordination": 3.6, "bond_A": 1.923, "bader_charge_e": -1.79}}}, "r²SCAN": {"a_A": 3.287, "c_A": 4.681}, "PBEsol": {"a_A": 3.294, "c_A": 4.652}, "LDA": {"a_A": 3.265, "c_A": 4.606}, "gap_eV": {"r²SCAN+rVV10": 1.83, "r²SCAN": 1.8, "PBEsol": 1.35, "LDA": 1.59, "HSE06": 2.67}, "last_filled_and_first_empty_levels'_shifts_from_the_wurtzite_phase_eV": {"HSE06": [0.14, -0.06]}}, "rock salt": {"search": "PET-MAD relaxed 51 starts, of which 51 kept this phase, and r²SCAN+rVV10 refined 2.", "r²SCAN+rVV10": {"a_A": 4.19, "volume_per_cation_site_A3": 18.4, "by_element": {"Ga": {"coordination": 5.8, "bond_A": 2.094, "bader_charge_e": 1.76}, "Li": {"coordination": 6.0, "bond_A": 2.201, "bader_charge_e": 0.89}, "Si": {"coordination": 5.6, "bond_A": 1.924, "bader_charge_e": 3.11}, "N": {"coordination": 5.7, "bond_A": 2.076, "bader_charge_e": -1.83}}}, "r²SCAN": {"a_A": 4.2}, "PBEsol": {"a_A": 4.201}, "LDA": {"a_A": 4.164}, "gap_eV": {"r²SCAN+rVV10": 1.22, "r²SCAN": 1.2, "PBEsol": 0.61, "LDA": 0.64, "HSE06": 2.01}, "last_filled_and_first_empty_levels'_shifts_from_the_wurtzite_phase_eV": {"HSE06": [-0.35, -1.22]}}, "zinc blende": {"search": "PET-MAD relaxed 51 starts, of which 51 kept this phase, and r²SCAN+rVV10 refined 2.", "r²SCAN+rVV10": {"a_A": 4.462, "volume_per_cation_site_A3": 22.22, "by_element": {"Ga": {"coordination": 3.9, "bond_A": 1.938, "bader_charge_e": 1.65}, "Li": {"coordination": 4.0, "bond_A": 2.008, "bader_charge_e": 0.87}, "Si": {"coordination": 3.9, "bond_A": 1.773, "bader_charge_e": 3.14}, "N": {"coordination": 3.8, "bond_A": 1.919, "bader_charge_e": -1.74}}}, "r²SCAN": {"a_A": 4.472}, "PBEsol": {"a_A": 4.472}, "LDA": {"a_A": 4.431}, "gap_eV": {"r²SCAN+rVV10": 1.72, "r²SCAN": 1.72, "PBEsol": 1.27, "LDA": 1.48, "HSE06": 2.61}, "last_filled_and_first_empty_levels'_shifts_from_the_wurtzite_phase_eV": {"HSE06": [0.06, -0.21]}}}, "r²SCAN+rVV10_structure_of_the_wurtzite_phase": {"cell_A": [[9.474, 0.0, 0.0], [0.0, 10.94, 0.0], [0.0, 0.0, 10.269]], "fractional_positions": {"Ga": "0.9998 0.9984 0.0012; 0.1675 0.2508 0.0000; 0.0023 0.1675 0.2507; 0.1694 0.4182 0.2498; 0.0017 0.9996 0.5023; 0.1684 0.2489 0.5031; 0.9991 0.1664 0.7519; 0.1685 0.4187 0.7480; 0.9990 0.5009 0.9997; 0.1703 0.7476 0.9995; 0.9930 0.6694 0.2495; 0.1679 0.9148 0.2494; 0.0015 0.5033 0.4972; 0.1695 0.7462 0.5059; 0.0019 0.6693 0.7509; 0.1666 0.9121 0.7486; 0.3337 0.9983 0.9999; 0.4989 0.2514 0.9970; 0.3339 0.1644 0.2493; 0.5020 0.4188 0.2476; 0.4992 0.2505 0.5022; 0.3328 0.1673 0.7491; 0.3330 0.5058 0.9935; 0.4963 0.7488 0.0039; 0.3377 0.6663 0.2484; 0.4994 0.9136 0.2492; 0.5014 0.7459 0.5044; 0.5000 0.9129 0.7489; 0.6659 0.9995 0.0010; 0.8342 0.2528 0.0017; 0.6658 0.1690 0.2492; 0.6649 0.0005 0.5014; 0.8340 0.2505 0.4984; 0.6695 0.1683 0.7524; 0.8321 0.4176 0.7495; 0.6679 0.5014 0.0005; 0.8316 0.7498 0.0038; 0.8322 0.9131 0.2499; 0.6634 0.5050 0.4952; 0.8294 0.7480 0.5007; 0.6590 0.6686 0.7506; 0.8319 0.9149 0.7500", "Si": "0.3344 0.9986 0.5010; 0.4990 0.4165 0.7447; 0.3369 0.4972 0.5028; 0.8308 0.4166 0.2478", "Li": "0.3343 0.6690 0.7494; 0.6679 0.6670 0.2489", "N": "0.0008 0.0022 0.1914; 0.1688 0.2516 0.1909; 0.0024 0.1684 0.4393; 0.1818 0.4208 0.4439; 0.9996 0.0012 0.6897; 0.1660 0.2499 0.6898; 0.9993 0.1676 0.9415; 0.1663 0.4171 0.9370; 0.9879 0.4914 0.1948; 0.1656 0.7472 0.1930; 0.0012 0.6683 0.4378; 0.1820 0.9219 0.4435; 0.9990 0.4994 0.6849; 0.1618 0.7515 0.6871; 0.9996 0.6658 0.9403; 0.1668 0.9173 0.9377; 0.3324 0.0009 0.1880; 0.4979 0.2509 0.1874; 0.3346 0.1538 0.4446; 0.4869 0.4194 0.4396; 0.3339 0.0031 0.6737; 0.5020 0.2605 0.6932; 0.3333 0.1662 0.9365; 0.4987 0.4170 0.9188; 0.3349 0.4982 0.1844; 0.4959 0.7528 0.1905; 0.3335 0.6487 0.4448; 0.4858 0.9228 0.4434; 0.3471 0.4807 0.6733; 0.5022 0.7536 0.6869; 0.3335 0.6676 0.9410; 0.4999 0.9185 0.9371; 0.6667 0.0032 0.1910; 0.8364 0.2612 0.1950; 0.6646 0.1697 0.4388; 0.8330 0.4171 0.4235; 0.6656 0.0043 0.6891; 0.8342 0.2520 0.6863; 0.6679 0.1690 0.9412; 0.8336 0.4172 0.9364; 0.6788 0.4820 0.1881; 0.8368 0.7533 0.1866; 0.6655 0.6669 0.4426; 0.8334 0.9182 0.4404; 0.6534 0.4907 0.6894; 0.8312 0.7474 0.6908; 0.6653 0.6656 0.9394; 0.8324 0.9178 0.9383"}}, "run_times": ["one phase's search with PET-MAD, and its r²SCAN+rVV10 relaxations in our DFT code, 6 runs (96 atoms): 87 to 293 s each on 8 vCPUs (AMD EPYC, AMD EPYC 9755, Intel Xeon).", "one route's r²SCAN+rVV10 relaxations and elastic bands in our DFT code, with starts and steps from PET-MAD (96 atoms): 749 s on 8 vCPUs (AMD EPYC 9755).", "r²SCAN+rVV10 single points in our DFT code, with a search for lower electronic states and Bader charges (96 atoms): 655 s on 8 vCPUs (AMD EPYC 9755).", "the phases, bands and saddle relaxed again in r²SCAN, in our DFT code, with steps from PET-MAD (96 atoms): 1,029 s on 8 vCPUs (AMD EPYC 9755).", "r²SCAN single points in our DFT code, with a search for lower electronic states (96 atoms): 138 s on 8 vCPUs (AMD EPYC 9755).", "the phases, bands and saddle relaxed again in PBEsol, in our DFT code, with steps from PET-MAD (96 atoms): 385 s on 8 vCPUs (AMD EPYC 9755).", "PBEsol single points in our DFT code, with a search for lower electronic states (96 atoms): 188 s on 8 vCPUs (AMD EPYC 9755).", "the phases, bands and saddle relaxed again in LDA, in our DFT code, with steps from PET-MAD (96 atoms): 474 s on 8 vCPUs (AMD EPYC 9755).", "LDA single points in our DFT code, with a search for lower electronic states (96 atoms): 197 s on 8 vCPUs (AMD EPYC 9755).", "HSE06 single points in our DFT code, with a search for lower electronic states (96 atoms): 54 s on one H100."]}